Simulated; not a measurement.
{"formula": "AgAuGa4", "space_group": "P4/mmm", "property": "optical response and colour of a metal", "method": {"name": "r²SCAN", "program": "dft", "known_error": "In our tests on 21 metals, its reflectance near 633 nm missed the measured one by 4 percentage points in the median, but by 19 to 28 in copper, TiN and AuAl₂, and in an earlier test by 38 in VN."}, "notes": ["The spectrum is that of independent particles, without local fields or spin–orbit coupling. The free electrons' damping isn't calculated, but taken as 0.1 eV. The transitions between bands are smeared by 0.1 eV, and their lifetimes, which would smooth peaks and dips, are left out.", "A reflectance is a flat surface's at normal incidence, and the colour is that of its mirror reflection in daylight. They and ε are means over polarisations. The film is free-standing and has that mean ε, and the sunlight is AM1.5G. The sphere is far smaller than the wavelength, and a value for a range is a mean over photon energy. The dip is the lowest clear local minimum from 390 to 750 nm, and its place is only rough.", "The lowest plasmon is taken as the first energy at which ε₁ rises through zero with an ε₂ under 2, or under 5 if that zero is sharp. The strongest peak of energy loss can lie far higher. Over 8 eV ε₁ often grazes zero, so the plasmon can be many eV wide, and another zero could have counted. Its energy hasn't been tested against measurement."], "values": {"unscreened_plasma_energy_of_free_electrons_eV": 7.85, "least_unscreened_plasma_energy_over_polarisations_eV": 7.69, "polarisation_of_plasmon_and_onset": "none, as they are those of the mean ε", "lowest_plasmon_eV": 14.16, "interband_onset_eV": null, "reflectance_percent": {"450 nm": 81, "550 nm": 74, "633 nm": 63, "650 nm": 61}, "permittivity_at_633_nm": {"ε1": -1.9, "ε2": 34}, "dip_in_reflectance": {"wavelength_nm": 670, "reflectance_percent": 59}, "interband_ε2": {"0.5 eV": 52, "0.75 eV": 30, "1 eV": 24, "1.25 eV": 23, "1.5 eV": 20, "2 eV": 36, "3 eV": 8.5, "5 eV": 3.3}, "plasmonic_quality_−ε1/ε2_at_633_nm": 0.05, "colour_CIELAB": {"L*": 88, "a*": -5, "b*": -6, "C*": 8}, "sunlight_absorbed_by_an_opaque_piece_percent": 23, "daylight_through_a_10_nm_film_percent": 10, "width_of_hyperbolic_range_eV": 0.0, "absorption_of_a_small_sphere_in_water_um2_per_um3": {"400 to 700 nm": 7.5, "700 to 1350 nm": 4.0}, "mean_interband_ε2_from_800_to_2500_nm": 27}, "structure": {"cell": {"a": 4.326, "c": 6.117}, "sites": [["Ag", "1a", 0, 0, 0], ["Au", "1d", 0.5, 0.5, 0.5], ["Ga", "4i", 0, 0.5, 0.2516]], "relaxed_in": "r²SCAN", "starting_structure": "a calculated one from the Alexandria database"}, "ground_state": {"method": "r²SCAN", "program": "dft", "energy_above_hull_meV_per_atom": 45, "magnetic_order": "none"}, "notes_on_the_results": {"notes": ["The free electrons' plasma energy is 7.85 eV (7.9 across c and 7.7 along c). With the transitions between bands, the lowest plasmon lies at 14.16 eV, where the mean ε₁ rises through zero and ε₂, with the free electrons' part, is 0.77.", "Up to 8 eV, the mean ε₂ of the transitions between bands has local peaks of 39 at 2.1 eV and 3.6 at 6.0 eV. It is already over 1 at 0.3 eV, the lowest energy that is looked at, so no onset is given. A clear window, in which it stays under 1 just above the plasmon, is looked for only where the plasmon lies under 5 eV.", "Between 0.5 and 5 eV, a small sphere of it in water absorbs with its most prominent peak at 4.73 eV, where its cross-section for each volume is 172 μm² per μm³ and ε is −3.4 + 2.9i. The sphere's plasmon needs ε₁ near −3.5 and a small ε₂."]}, "run_times": {"this_property": ["r²SCAN single point with independent-particle optics (6 atoms, 490 k-points, 245-point k-mesh for the optics, 82 bands, k·p interpolation between the k-points): 40 s on 4 vCPUs (AMD EPYC)."]}}